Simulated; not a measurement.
{"formula": "La2ZnPtO6", "space_group": "P2_1/c", "property": "point defect", "of": {"defect": "N on O's site", "site": ["O", "4e", 0.2553, 0.7037, 0.0464]}, "method": {"name": "DD-RSH-CAM supercell at one k-point, with the atoms held where r²SCAN left them after a search in PBEsol, and corrected for its size", "program": "VASP 6.6.1, with our DFT code for the band gap and the permittivities, and pydefect 0.10.1 for the correction", "known_error": "Four deep acceptors' levels were 0.4 to 1.2 eV deeper than measured."}, "notes": ["Each charge's spin was chosen at a k-point that splits degenerate levels, and in PBEsol unless another came close there, so a higher one may be the true one. Only the nearest neighbours are listed, so longer bonds may be left out.", "The remaining notes are on the crystal's structure and ground state.", "The gap of an oxide of Zn, Cd, In or tetravalent Sn in r²SCAN is often half the real one."], "caution": "Some of these results are doubtful; see the notes after them.", "values": {"host_band_gap_eV": 4.26, "stable_charges": [1, 0, -1], "transition_levels": [{"charges": "+1/0", "above_valence_band_eV": 1.48, "below_conduction_band_eV": 2.79}, {"charges": "0/-1", "above_valence_band_eV": 2.28, "below_conduction_band_eV": 1.98}]}, "structure": {"cell": {"a": 5.591, "b": 5.7, "c": 9.703, "beta": 125.19}, "sites": [["La", "4e", 0.2607, 0.0494, 0.7495], ["Zn", "2a", 0, 0, 0], ["Pt", "2d", 0.5, 0, 0.5], ["O", "4e", 0.1648, 0.0213, 0.2525], ["O", "4e", 0.2553, 0.7037, 0.0464], ["O", "4e", 0.3462, 0.2106, 0.0475]], "relaxed_in": "r²SCAN", "starting_structure": "a calculated one from the Open Quantum Materials Database"}, "ground_state": {"method": "r²SCAN", "program": "our DFT code", "energy_above_hull_meV_per_atom": 0, "magnetic_order": "none"}, "notes_on_the_results": {"notes": ["Charges from +1 to −1 were calculated, in a supercell of 80 atoms whose images lie 11.2 Å apart. There, at one mean-value k-point, away from Γ, VASP relaxed eleven defect structures with PBEsol, and then, with r²SCAN, the best at each charge that the defect held. A relaxation stops, often at its first step in the second functional, once it is predicted to gain under 4 meV more in the first or 8 meV in the second, and that gain is counted. One that runs out of steps may have up to 50 meV left. The size correction (after Kumagai and Oba) uses a static permittivity of 20 to 21 by axis. Of three sites it is on the one that is lowest at a charge of −1, by 0.02 and 0.04 eV in PBEsol. Its other charges were started only there, and on another site its levels may differ.", "VASP then ran DD-RSH-CAM on three of the defect's structures and on the perfect cell, with the atoms held. Those are the states that were stable in r²SCAN or might become so, and the hybrid hasn't tested any other charge. The valence-band top is the perfect cell's highest level, moved by r²SCAN's step from its k-point to the true top, and the gap of 4.3 eV is DD-RSH-CAM's by our DFT code. These values leave out spin–orbit coupling, which narrows the ground state's gap by 0.10 eV. DD-RSH-CAM's share of exact exchange falls from 100% at short range to 17% at long range, which is the inverse of the crystal's electronic permittivity, and is half way between at 0.3 Å. Where a band edge is made of d levels whose shell isn't full, DD-RSH-CAM's gap can be far too wide: by 1 to 3 eV in the monoxides from MnO to NiO (Liu et al., 2020, J. Phys.: Condens. Matter 32, 015502). In our tests it is 0.7 eV too wide in TiO₂, whose shell is empty, and in LiCoO₂, whose cobalt has no moment, it is 6.5 eV where HSE06 gives 4.2.", "As the Fermi level rises through the gap, the defect's charge goes from +1 to 0, then −1. (+1/0) lies 1.48 eV above the valence-band top and 2.79 eV below the conduction-band bottom. (0/−1) lies 2.28 eV above the valence-band top and 1.98 eV below the conduction-band bottom.", "Counting from the valence-band top, the study from r²SCAN's energies, in HSE06's gap of 3.3 eV, has (+1/0) at 1.13 eV; (0/−1) at 1.64 eV. That puts (+1/0) 2.22 eV and (0/−1) 1.71 eV below HSE06's conduction-band bottom.", "At a charge of −1, it has 1 Zn at 1.99 Å, 1 Pt at 2.04 Å and 3 La at 2.37 to 2.70 Å, where O had 1 Pt at 2.03 Å, 1 Zn at 2.09 Å and 3 La at 2.43 to 2.79 Å. At a charge of 0, with one unpaired electron and 72% of the atoms' spin on one N, it has 1 Pt at 1.96 Å, 1 Zn at 2.06 Å and 3 La at 2.52 to 2.84 Å, where O had 1 Pt at 2.03 Å, 1 Zn at 2.09 Å and 3 La at 2.43 to 2.79 Å. At a charge of +1, with two unpaired electrons and 66% of the atoms' spin on one N, it has 1 Pt at 1.87 Å, 1 Zn at 2.13 Å and 3 La at 2.63 to 2.85 Å, where O had 1 Pt at 2.03 Å, 1 Zn at 2.09 Å and 3 La at 2.43 to 2.79 Å.", "At a charge of +1, DD-RSH-CAM leaves a force of 0.9 eV/Å, net of any in the perfect cell, on an atom, so that state might gain up to some tenths of an eV by relaxing."]}, "run_times": {"this_property": ["Our DFT code, r²SCAN DFPT permittivity and Born charges with their ground state (20 atoms, 75 k-points, further k-points of its own for the field's response): 26 s on 16 vCPUs (AMD EPYC).", "Our DFT code, RPA@r²SCAN dielectric matrix at one q-point with its ground state (20 atoms, 2 k-points, 1,054 empty bands, 150 eV screening cutoff): 22 s on 16 vCPUs (AMD EPYC).", "Our DFT code, DD-RSH-CAM single point (20 atoms, 32 k-points): 2.1 min on 16 vCPUs (AMD EPYC).", "Our DFT code, r²SCAN single point (20 atoms, 36 k-points): 14 s on 4 vCPUs (AMD EPYC).", "Our DFT code, HSE06 single point (20 atoms, 32 k-points): 90 s on 16 vCPUs (AMD EPYC).", "Our DFT code, r²SCAN single point with band energies (20 atoms, 72 k-points, bands at 4 k-points): 20 s on 4 vCPUs (AMD EPYC).", "Our DFT code, r²SCAN DFPT Γ-point phonons, permittivity and Born charges with their ground state (20 atoms, 75 k-points, further k-points of its own for the field's response): 84 s on 16 vCPUs (AMD EPYC).", "pydefect, finite-size charge corrections, 13 runs: 2 to 4 s each on 4 vCPUs, summing to 37 s.", "Its runs, timed or not, include those on the perfect crystal, and the semilocal search for the defect's structures."]}}